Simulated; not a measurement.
{"formula": "BaAl(BO3)F2", "space_group": "P-62c", "property": "point defect", "of": {"defect": "Be on B's site"}, "method": {"name": "DD-RSH-CAM supercell at one k-point, with the atoms held where r²SCAN left them after a search in PBEsol, and corrected for its size", "program": "VASP 6.6.1, with our DFT code for the band gap and the permittivities, and pydefect 0.10.1 for the correction", "known_error": "Four deep acceptors' levels were 0.4 to 1.2 eV deeper than measured."}, "notes": ["Charges from +1 to −1 were calculated, in a supercell of 64 atoms whose images lie 9.8 Å apart. There, at one mean-value k-point, away from Γ, VASP relaxed ten defect structures with PBEsol, and then, with r²SCAN, the best at each charge that the defect held. A relaxation stops, often at its first step in the second functional, once it is predicted to gain under 4 meV more in the first or 8 meV in the second, and that gain is counted. One that runs out of steps may have up to 50 meV left. The size correction (after Kumagai and Oba) uses a static permittivity of 8.7 to 9.3 by axis.", "Each charge's spin was chosen at a k-point that splits degenerate levels, and in PBEsol unless another came close there, so a higher one may be the true one. Only the nearest neighbours are listed, so longer bonds may be left out.", "In our tests on nine oxides of Zn, Cd or main-group metals, DD-RSH-CAM's gap was always wider than the measured one, by 0.7 eV on average. So this gap may be too wide, and levels may lie nearer one edge or both than is given.", "The remaining notes are on the crystal's structure and ground state.", "The gap in r²SCAN is typically 20 to 30% too narrow, by our tests."], "caution": "Some of these results are doubtful; see the notes after them.", "values": {"host_band_gap_eV": 10.95, "stable_charges": null, "transition_levels": [{"charges": "+1/0", "above_valence_band_eV": null, "below_conduction_band_eV": null}, {"charges": "0/-1", "above_valence_band_eV": 3.44, "below_conduction_band_eV": 7.51}]}, "structure": {"cell": {"a": 4.887, "c": 9.373}, "sites": [["Ba", "2a", 0, 0, 0], ["Al", "2c", "1/3", "2/3", 0.25], ["B", "2d", "2/3", "1/3", 0.25], ["O", "6h", 0.3829, 0.0555, 0.25], ["F", "4f", "1/3", "2/3", 0.0538]], "relaxed_in": "r²SCAN", "starting_structure": "a measured one from the Crystallography Open Database"}, "ground_state": {"method": "r²SCAN", "program": "our DFT code", "energy_above_hull_meV_per_atom": 0, "magnetic_order": "none"}, "notes_on_the_results": {"notes": ["VASP then ran DD-RSH-CAM on three of the defect's structures and on the perfect cell, with the atoms held. Those are the states that were stable in r²SCAN or might become so, and the hybrid hasn't tested any other charge. The valence-band top is the perfect cell's highest level, moved by r²SCAN's step from its k-point to the true top, and the gap of 10.9 eV is DD-RSH-CAM's by our DFT code. DD-RSH-CAM's share of exact exchange falls from 100% at short range to 38% at long range, which is the inverse of the crystal's electronic permittivity, and is half way between at 0.3 Å.", "The study in r²SCAN has these doubts. At a charge of +1, but for the move of the valence-band top to HSE06's, holes are bound hardly more deeply than in the perfect crystal, if at all, and may lie on the host. So that charge isn't counted. Whether a charge more positive than 0 is stable isn't known, since that turns on an energy that this method can't give. The hybrid ran only on its structures, so a level beside a charge of +1 isn't settled here either.", "As the Fermi level rises through the gap, the defect's charge seems to go from +1 to 0, then −1. (+1/0) isn't settled, and came out 3.27 eV above the valence-band top and 7.68 eV below the conduction-band bottom. (0/−1) lies 3.44 eV above the valence-band top and 7.51 eV below the conduction-band bottom.", "Counting from the valence-band top, the study from r²SCAN's energies, in HSE06's gap of 8.3 eV, has (+1/0) at 1.35 eV; (0/−1) at 1.63 eV. That puts (+1/0) 6.96 eV and (0/−1) 6.67 eV below HSE06's conduction-band bottom. Not all of that study's levels are settled.", "At a charge of −1, it has 3 O at 1.52 Å, where B had 3 O at 1.37 Å. At a charge of 0, with one unpaired electron and 83% of the atoms' spin on one O, it has 3 O at 1.49 to 1.55 Å, where B had 3 O at 1.37 Å. At a charge of +1, with two unpaired electrons and 80% of the atoms' spin on two O, it has 3 O at 1.55 to 1.61 Å and 1 F at 1.59 Å, where B had 3 O at 1.37 Å, and lies 0.7 Å off the site.", "At a charge of 0, DD-RSH-CAM leaves a force of 2.1 eV/Å, net of any in the perfect cell, on an atom, so that state might gain up to some tenths of an eV by relaxing.", "The remaining notes are on the crystal's structure and ground state.", "The crystal's relaxation began in space group P-6 with 16 atoms in the primitive cell, and ended within 0.03 Å of the higher symmetry of space group P-62c."]}, "run_times": {"this_property": ["Our DFT code, r²SCAN DFPT permittivity and Born charges with their ground state (16 atoms, 75 k-points, further k-points of its own for the field's response): 13 s on 16 vCPUs (AMD EPYC).", "Our DFT code, RPA@r²SCAN dielectric matrix at one q-point with its ground state (16 atoms, 4 k-points, 809 empty bands, 150 eV screening cutoff): 9 s on 16 vCPUs (AMD EPYC).", "Our DFT code, DD-RSH-CAM single point (16 atoms, 32 k-points): 23 s on 16 vCPUs (AMD EPYC).", "Our DFT code, DD-RSH-CAM's screened stand-in single point with band energies (16 atoms, 32 k-points, bands at 2 k-points): 34 s on 16 vCPUs (AMD EPYC).", "Our DFT code, r²SCAN single point (16 atoms, 75 k-points): 14 s on 4 vCPUs (AMD EPYC).", "Our DFT code, HSE06 single point with band energies (16 atoms, 32 k-points, bands at 2 k-points): 30 s on 16 vCPUs (AMD EPYC).", "Our DFT code, r²SCAN single point with band energies (16 atoms, 108 k-points, bands at 4 k-points): 13 s on 4 vCPUs (AMD EPYC).", "Our DFT code, r²SCAN DFPT Γ-point phonons, permittivity and Born charges with their ground state (16 atoms, 75 k-points, further k-points of its own for the field's response): 26 s on 16 vCPUs (AMD EPYC).", "pydefect, finite-size charge corrections, 11 runs: 2 to 3 s each on 4 vCPUs (AMD EPYC), summing to 31 s.", "Its runs, timed or not, include those on the perfect crystal, and the semilocal search for the defect's structures."]}}